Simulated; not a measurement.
{"formula": "MgRu2Si2", "space_group": "I4/mmm", "property": "relaxed structure and formation energy", "method": {"name": "r²SCAN", "program": "dft", "known_error": "On alloys and other crystals with few anions or none in our tests, it missed measured formation enthalpies by 0.05 eV per atom and volumes by 1.5% on average. Its competing phases and elements may have used any of our builds. Put on one zero, their energies agreed within 0.13 meV per atom in nine of ten, but about one magnetic run in fifty ended in another state."}, "notes": ["A learned potential took the relaxation's first steps, and DFT finished it. No distortion of lower symmetry was looked for, except any that an order of spins or orbitals brings, so the crystal may be unstable against one.", "The hull is built from a list of measured and predicted phases of these elements, in the same method. Most of those were relaxed by a learned potential and then loosely by DFT, which in a few left the potential's cell as it was.", "In our tests the cohesive energies of 22 transition metals missed by 0.4 eV per atom on average, and a compound carries its elements' errors in proportion.", "The states at the Fermi level are averaged over about 0.1 eV.", "The formation energy is relative to hcp Mg, hcp Ru and diamond Si."], "structure": {"cell": {"a": 4.128, "c": 9.189}, "sites": [["Mg", "2a", 0, 0, 0], ["Ru", "4d", 0, 0.5, 0.25], ["Si", "4e", 0, 0, 0.3711]], "relaxed_in": "r²SCAN", "before_relaxation": {"source": "a calculated one, made by putting other elements into a structure from the Materials Project or the Crystallography Open Database and relaxing it with the learned potential PET-OMat", "space_group": "I4/mmm", "cell": {"a": 4.172, "c": 9.181}, "sites": [["Mg", "2a", 0, 0, 0], ["Ru", "4d", 0, 0.5, 0.25], ["Si", "4e", 0, 0, 0.3709]]}}, "values": {"formation_energy_eV_per_atom": -0.542, "energy_above_hull_meV_per_atom": 33, "cohesive_energy_eV_per_atom": 5.27, "band_gap_eV": 0.0, "states_at_fermi_level_per_eV_per_atom": 0.19, "unenhanced_sommerfeld_coefficient_mJ_per_K2_per_mol_of_atoms": 0.46, "density_g_per_cm3": 5.99, "volume_Å3_per_atom": 15.66, "magnetic_order": "none", "dimensions_of_bonding": 3, "is_polar": false, "nearest_neighbours_Å": {"Ru–Si": 2.34, "Mg–Ru": 3.09}, "neighbours": {"Mg": "8 Ru at 3.09 Å and 8 Si at 3.15 Å [2 more Si at 3.41 Å]", "Ru": "4 Si at 2.34 Å, 4 Ru at 2.92 Å and 4 Mg at 3.09 Å", "Si": "4 Ru at 2.34 Å, 1 Si at 2.37 Å and 4 Mg at 3.15 Å [1 more Mg at 3.41 Å]"}, "lowest_mixture_of_other_formulas": [{"formula": "MgRuSi", "space_group": "Pnma", "share_of_atoms": 0.6, "formation_energy_eV_per_atom": -0.518, "structure_is_from": "OQMD"}, {"formula": "RuSi", "space_group": "P2_13", "share_of_atoms": 0.4, "formation_energy_eV_per_atom": -0.66, "structure_is_from": "the Materials Project"}], "energy_above_that_mixture_meV_per_atom": 33}, "notes_on_the_results": {"notes": ["Another structure of this formula, one from OQMD in space group P4/mbm, lies 2 meV per atom below the crystal, which counts as a tie, and its volume is about 12% smaller.", "No lower state came from starting with parallel spins.", "Its electrons could fill whole bands, but these overlap the next by at least 1.67 eV."]}, "run_times": {"relaxation_and_ground_state": ["The learned potential PET-MAD, first guess at the structure, which DFT may not use (5 atoms): 9 s on 4 vCPUs (AMD EPYC).", "r²SCAN single point, 5 runs (5 atoms): from 3 s (400 k-points, spin-polarised, light settings) to 10 s (1,152 k-points) on 4 vCPUs (Intel Xeon), summing to 31 s.", "r²SCAN relaxation, 2 runs (5 atoms): 5 s (512 k-points, 6 steps) and 7 s (1,152 k-points, 5 steps) on 4 vCPUs.", "r²SCAN single point with band energies (5 atoms, 600 k-points, bands at 284 k-points): 11 s on 4 vCPUs (Intel Xeon 6975P-C).", "Together these used 4.2 vCPU-minutes."]}}